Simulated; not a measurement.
{"formula": "K2CrO4", "space_group": "Pnma", "property": "permittivity and refractive index", "units": {}, "notes": ["The starting structure is a measured one from the Crystallography Open Database, with 28 atoms in the primitive cell.", "The ground states with a U are in PBE+U (U = 2.8 eV on Cr).", "A method without structure_from relaxed the crystal itself. Its time sums all of its runs on this crystal, with any search of magnetic orders. A method with structure_from starts from that ground state, whose runs its time leaves out, and so does one with relaxed_again_from, which then relaxes the crystal by its own method. Runs on elements and free atoms, which many crystals share, are mostly left out too. Machines differ, so like runs' times can differ severalfold. K-points are counted before symmetry."], "notes_on_several_methods": [{"methods": ["B3LYP", "HSE06", "HSE06+D3", "HSEsol", "PBE0", "r²SCAN0", "r²SCANh"], "note": "The force constants come from a coarser k-mesh than usual, and are corrected by the change that r²SCAN shows between the two."}], "caution": "Some of these results are doubtful; see the notes after them.", "calculated": {"the local density approximation": [{"method": "LDA", "program": "our DFT code", "structure_from": "LDA", "calculation": "the dielectric response", "qualified_as": {"refractive index": "of the electrons alone, at long wavelengths", "birefringence": "of the electrons alone, at long wavelengths; in size"}, "values": {"static permittivity": 7.18, "electronic permittivity": 3.02, "refractive index": 1.74, "birefringence": 0.0204}, "details": {"static permittivity": "a mean over directions, with 5.72 along a, 8.59 along b and 7.23 along c of the calculated Pnma cell", "electronic permittivity": "a mean over directions, with 3.04 along a, 3.05 along b and 2.98 along c of the calculated Pnma cell", "refractive index": "a mean over directions, with 1.74 along a, 1.75 along b and 1.73 along c of the calculated Pnma cell"}, "vCPU_hours": 1.5, "longest_run": "Our DFT code, LDA DFPT Γ-point phonons, permittivity and Born charges with their ground state (28 atoms, 24 k-points): 5.6 min on 16 vCPUs (AMD EPYC)"}], "GGAs": [{"method": "BLYP", "program": "our DFT code", "structure_from": "BLYP", "calculation": "the dielectric response", "qualified_as": {"refractive index": "of the electrons alone, at long wavelengths", "birefringence": "of the electrons alone, at long wavelengths; in size"}, "caution": "Some of these results are doubtful; see the notes after them.", "values": {"electronic permittivity": 2.59, "refractive index": 1.61, "birefringence": 0.00343}, "details": {"electronic permittivity": "a mean over directions, with 2.59 along a, 2.58 along b and 2.58 along c of the calculated Pnma cell"}, "vCPU_hours": 5.2, "longest_run": "Our DFT code, BLYP DFPT Γ-point phonons, permittivity and Born charges with their ground state (28 atoms, 36 k-points): 19 min on 16 vCPUs (Intel Xeon)", "notes_on_the_results": {"notes": ["Its relaxation moved far from the starting structure, so its bonding may differ from the real crystal's.", "The static permittivity is too unsure to count as a result. A polar vibration, at 17i cm⁻¹, is too near zero to tell whether the crystal would distort, since for such a vibration a real frequency under 31 cm⁻¹ can't be told from an imaginary one.", "Other imaginary ones lie at 8i cm⁻¹."]}}, {"method": "PBE", "program": "our DFT code", "structure_from": "PBE", "calculation": "the dielectric response", "qualified_as": {"refractive index": "of the electrons alone, at long wavelengths", "birefringence": "of the electrons alone, at long wavelengths; in size"}, "caution": "Some of these results are doubtful; see the notes after them.", "values": {"electronic permittivity": 2.68, "refractive index": 1.64, "birefringence": 0.0149}, "details": {"electronic permittivity": "a mean over directions, with 2.7 along a, 2.7 along b and 2.65 along c of the calculated Pnma cell", "refractive index": "a mean over directions, with 1.64 along a, 1.64 along b and 1.63 along c of the calculated Pnma cell"}, "vCPU_hours": 2.0, "longest_run": "Our DFT code, PBE DFPT Γ-point phonons, permittivity and Born charges with their ground state (28 atoms, 36 k-points, 144-point k-mesh for the field's response in a reduced basis): 7.7 min on 16 vCPUs (AMD EPYC)", "notes_on_the_results": {"notes": ["A vibration at Γ is imaginary, at 29i cm⁻¹, so in PBE the crystal would distort, unless zero-point motion or heat holds it.", "Other imaginary ones lie at 28i cm⁻¹."]}}, {"method": "PBEsol", "program": "our DFT code", "structure_from": "PBEsol", "calculation": "the dielectric response", "qualified_as": {"refractive index": "of the electrons alone, at long wavelengths", "birefringence": "of the electrons alone, at long wavelengths; in size"}, "caution": "Some of these results are doubtful; see the notes after them.", "values": {"static permittivity": 8.42, "electronic permittivity": 2.83, "refractive index": 1.68, "birefringence": 0.0198}, "details": {"static permittivity": "a mean over directions, with 6.07 along a, 10.3 along b and 8.92 along c of the calculated Pnma cell", "electronic permittivity": "a mean over directions, with 2.85 along a, 2.85 along b and 2.79 along c of the calculated Pnma cell", "refractive index": "a mean over directions, with 1.69 along a, 1.69 along b and 1.67 along c of the calculated Pnma cell"}, "vCPU_hours": 2.6, "longest_run": "Our DFT code, PBEsol DFPT Γ-point phonons, permittivity and Born charges with their ground state (28 atoms, 24 k-points): 9.7 min on 16 vCPUs (Intel Xeon)", "notes_on_the_results": {"notes": ["No mean frequency of the polar vibrations is given, since the lowest vibration came out imaginary.", "The lowest frequency is too near zero to tell whether the crystal would distort, since for such a vibration a real one under 27 cm⁻¹ can't be told from an imaginary one."]}}, {"method": "revPBE", "program": "our DFT code", "structure_from": "revPBE", "calculation": "the dielectric response", "qualified_as": {"refractive index": "of the electrons alone, at long wavelengths", "birefringence": "of the electrons alone, at long wavelengths; in size"}, "caution": "Some of these results are doubtful; see the notes after them.", "values": {"electronic permittivity": 2.43, "refractive index": 1.56, "birefringence": 0.00287}, "details": {"electronic permittivity": "a mean over directions, with 2.43 along a, 2.43 along b and 2.44 along c of the calculated Pnma cell"}, "vCPU_hours": 6.2, "longest_run": "Our DFT code, revPBE DFPT Γ-point phonons, permittivity and Born charges with their ground state (28 atoms, 36 k-points): 23 min on 16 vCPUs (Intel Xeon)", "notes_on_the_results": {"notes": ["Its relaxation moved far from the starting structure, so its bonding may differ from the real crystal's.", "The static permittivity is too unsure to count as a result. A polar vibration, at 28i cm⁻¹, is too near zero to tell whether the crystal would distort, since for such a vibration a real frequency under 31 cm⁻¹ can't be told from an imaginary one."]}}, {"method": "RPBE", "program": "our DFT code", "structure_from": "RPBE", "calculation": "the dielectric response", "qualified_as": {"refractive index": "of the electrons alone, at long wavelengths", "birefringence": "of the electrons alone, at long wavelengths; in size"}, "caution": "Some of these results are doubtful; see the notes after them.", "values": {"electronic permittivity": 2.48, "refractive index": 1.58, "birefringence": 0.00461}, "details": {"electronic permittivity": "a mean over directions, with 2.49 along a, 2.49 along b and 2.47 along c of the calculated Pnma cell", "refractive index": "a mean over directions, with 1.58 along a, 1.58 along b and 1.57 along c of the calculated Pnma cell"}, "vCPU_hours": 6.0, "longest_run": "Our DFT code, RPBE DFPT Γ-point phonons, permittivity and Born charges with their ground state (28 atoms, 36 k-points): 23 min on 16 vCPUs (AMD EPYC)", "notes_on_the_results": {"notes": ["Its relaxation moved far from the starting structure, so its bonding may differ from the real crystal's.", "The static permittivity is too unsure to count as a result. A polar vibration, at 17i cm⁻¹, is too near zero to tell whether the crystal would distort, since for such a vibration a real frequency under 32 cm⁻¹ can't be told from an imaginary one.", "Other imaginary ones lie at 10i and 2i cm⁻¹."]}}], "GGAs with dispersion forces": [{"method": "PBE+D3", "program": "our DFT code", "structure_from": "PBE+D3", "calculation": "the dielectric response", "qualified_as": {"refractive index": "of the electrons alone, at long wavelengths", "birefringence": "of the electrons alone, at long wavelengths; in size"}, "caution": "Some of these results are doubtful; see the notes after them.", "values": {"static permittivity": 7.86, "electronic permittivity": 2.78, "refractive index": 1.67, "birefringence": 0.0179}, "details": {"static permittivity": "a mean over directions, with 5.8 along a, 9.73 along b and 8.06 along c of the calculated Pnma cell", "electronic permittivity": "a mean over directions, with 2.8 along a, 2.8 along b and 2.74 along c of the calculated Pnma cell", "refractive index": "a mean over directions, with 1.67 along a, 1.67 along b and 1.66 along c of the calculated Pnma cell"}, "vCPU_hours": 1.9, "longest_run": "Our DFT code, PBE+D3 DFPT Γ-point phonons, permittivity and Born charges with their ground state (28 atoms, 36 k-points, 144-point k-mesh for the field's response in a reduced basis): 7.2 min on 16 vCPUs (AMD EPYC)", "notes_on_the_results": {"notes": ["The lowest frequency is too near zero to tell whether the crystal would distort, since for such a vibration a real one under 20 cm⁻¹ can't be told from an imaginary one."]}}, {"method": "revPBE+D3", "program": "our DFT code", "structure_from": "revPBE+D3", "calculation": "the dielectric response", "qualified_as": {"refractive index": "of the electrons alone, at long wavelengths", "birefringence": "of the electrons alone, at long wavelengths; in size"}, "values": {"static permittivity": 7.83, "electronic permittivity": 2.7, "refractive index": 1.64, "birefringence": 0.0164}, "details": {"static permittivity": "a mean over directions, with 5.82 along a, 9.69 along b and 7.96 along c of the calculated Pnma cell", "electronic permittivity": "a mean over directions, with 2.72 along a, 2.71 along b and 2.67 along c of the calculated Pnma cell", "refractive index": "a mean over directions, with 1.65 along a, 1.65 along b and 1.63 along c of the calculated Pnma cell"}, "vCPU_hours": 4.6, "longest_run": "Our DFT code, revPBE+D3 DFPT Γ-point phonons, permittivity and Born charges with their ground state (28 atoms, 36 k-points, 144-point k-mesh for the field's response in a reduced basis): 17 min on 16 vCPUs (AMD EPYC)"}], "meta-GGAs": [{"method": "r²SCAN", "program": "our DFT code", "structure_from": "r²SCAN", "calculation": "the dielectric response", "qualified_as": {"refractive index": "of the electrons alone, at long wavelengths", "birefringence": "of the electrons alone, at long wavelengths; in size"}, "values": {"static permittivity": 7.14, "electronic permittivity": 2.7, "refractive index": 1.64, "birefringence": 0.0182}, "details": {"static permittivity": "a mean over directions, with 5.53 along a, 8.49 along b and 7.4 along c of the calculated Pnma cell", "electronic permittivity": "a mean over directions, with 2.72 along a, 2.71 along b and 2.66 along c of the calculated Pnma cell", "refractive index": "a mean over directions, with 1.65 along a, 1.65 along b and 1.63 along c of the calculated Pnma cell"}, "vCPU_hours": 2.5, "longest_run": "Our DFT code, r²SCAN DFPT Γ-point phonons, permittivity and Born charges with their ground state (28 atoms, 24 k-points): 9.5 min on 16 vCPUs (AMD EPYC)"}, {"method": "r²SCAN", "program": "VASP 6.6.1", "structure_from": "r²SCAN", "calculation": "the dielectric response", "qualified_as": {"refractive index": "of the electrons alone, at long wavelengths", "birefringence": "of the electrons alone, at long wavelengths; in size"}, "notes": ["VASP calculated the response to a field from finite fields, and the vibrations at Γ from displacements in r²SCAN, for the crystal as our DFT code relaxed it."], "caution": "Some of these results are doubtful; see the notes after them.", "values": {"static permittivity": 7.21, "electronic permittivity": 2.69, "refractive index": 1.64, "birefringence": 0.018}, "details": {"static permittivity": "a mean over directions, with 5.62 along a, 8.56 along b and 7.44 along c of the calculated Pnma cell", "electronic permittivity": "a mean over directions, with 2.71 along a, 2.71 along b and 2.66 along c of the calculated Pnma cell", "refractive index": "a mean over directions, with 1.65 along a, 1.65 along b and 1.63 along c of the calculated Pnma cell"}, "notes_on_the_results": {"notes": ["The lowest frequency is too near zero to tell whether the crystal would distort, since for such a vibration a real one under 20 cm⁻¹ can't be told from an imaginary one."]}}, {"method": "r²SCAN", "program": "our DFT code", "structure_from": "r²SCAN+rVV10", "calculation": "the dielectric response", "qualified_as": {"refractive index": "of the electrons alone, at long wavelengths", "birefringence": "of the electrons alone, at long wavelengths; in size"}, "values": {"electronic permittivity": 2.75, "refractive index": 1.66, "birefringence": 0.0173}, "details": {"electronic permittivity": "a mean over directions, with 2.78 along a, 2.77 along b and 2.72 along c of the calculated Pnma cell", "refractive index": "a mean over directions, with 1.67 along a, 1.66 along b and 1.65 along c of the calculated Pnma cell"}, "vCPU_hours": 14, "longest_run": "Our DFT code, r²SCAN+rVV10 finite-difference Γ-point phonons with their ground state (28 atoms, 24 k-points): 50 min on 16 vCPUs (Intel Xeon)", "time_is_shared_with": ["r²SCAN+rVV10"]}, {"method": "r²SCAN", "program": "our DFT code", "structure_from": "r²SCAN+D4", "calculation": "the dielectric response", "qualified_as": {"refractive index": "of the electrons alone, at long wavelengths", "birefringence": "of the electrons alone, at long wavelengths; in size"}, "values": {"electronic permittivity": 2.72, "refractive index": 1.65, "birefringence": 0.018}, "details": {"electronic permittivity": "a mean over directions, with 2.74 along a, 2.73 along b and 2.69 along c of the calculated Pnma cell", "refractive index": "a mean over directions, with 1.66 along a, 1.65 along b and 1.64 along c of the calculated Pnma cell"}, "vCPU_hours": 5.7, "longest_run": "Our DFT code, r²SCAN+D4 finite-difference Γ-point phonons with their ground state (28 atoms, 24 k-points): 16 min on 16 vCPUs (AMD EPYC)", "time_is_shared_with": ["r²SCAN+D4"]}, {"method": "r²SCAN+D3", "program": "our DFT code", "structure_from": "r²SCAN+D3", "calculation": "the dielectric response", "qualified_as": {"refractive index": "of the electrons alone, at long wavelengths", "birefringence": "of the electrons alone, at long wavelengths; in size"}, "values": {"static permittivity": 6.72, "electronic permittivity": 2.74, "refractive index": 1.65, "birefringence": 0.018}, "details": {"static permittivity": "a mean over directions, with 5.39 along a, 7.93 along b and 6.86 along c of the calculated Pnma cell", "electronic permittivity": "a mean over directions, with 2.76 along a, 2.75 along b and 2.7 along c of the calculated Pnma cell", "refractive index": "a mean over directions, with 1.66 along a, 1.66 along b and 1.64 along c of the calculated Pnma cell"}, "vCPU_hours": 5.3, "longest_run": "Our DFT code, r²SCAN+D3 DFPT Γ-point phonons, permittivity and Born charges with their ground state (28 atoms, 24 k-points): 20 min on 16 vCPUs (AMD EPYC)"}, {"method": "r²SCAN+D4", "program": "our DFT code", "structure_from": "r²SCAN+D4", "calculation": "the dielectric response", "values": {"static permittivity": 6.91}, "details": {"static permittivity": "a mean over directions, with 5.46 along a, 8.2 along b and 7.07 along c of the calculated Pnma cell"}, "vCPU_hours": 5.7, "longest_run": "Our DFT code, r²SCAN+D4 finite-difference Γ-point phonons with their ground state (28 atoms, 24 k-points): 16 min on 16 vCPUs (AMD EPYC)", "time_is_shared_with": ["r²SCAN"]}, {"method": "r²SCAN+rVV10", "program": "our DFT code", "structure_from": "r²SCAN+rVV10", "calculation": "the dielectric response", "values": {"static permittivity": 6.54}, "details": {"static permittivity": "a mean over directions, with 5.35 along a, 7.65 along b and 6.63 along c of the calculated Pnma cell"}, "vCPU_hours": 14, "longest_run": "Our DFT code, r²SCAN+rVV10 finite-difference Γ-point phonons with their ground state (28 atoms, 24 k-points): 50 min on 16 vCPUs (Intel Xeon)", "time_is_shared_with": ["r²SCAN"]}], "functionals with a Hubbard U": [{"method": "PBE+U", "program": "our DFT code", "structure_from": "PBE+U", "calculation": "the dielectric response", "qualified_as": {"refractive index": "of the electrons alone, at long wavelengths", "birefringence": "of the electrons alone, at long wavelengths; in size"}, "caution": "Some of these results are doubtful; see the notes after them.", "values": {"electronic permittivity": 2.69, "refractive index": 1.64, "birefringence": 0.0149}, "details": {"electronic permittivity": "a mean over directions, with 2.7 along a, 2.7 along b and 2.65 along c of the calculated Pnma cell", "refractive index": "a mean over directions, with 1.64 along a, 1.64 along b and 1.63 along c of the calculated Pnma cell"}, "vCPU_hours": 4.7, "longest_run": "Our DFT code, PBE+U DFPT Γ-point phonons, permittivity and Born charges with their ground state (28 atoms, 36 k-points, 144-point k-mesh for the field's response in a reduced basis): 17 min on 16 vCPUs (Intel Xeon)", "notes_on_the_results": {"notes": ["A vibration at Γ is imaginary, at 30i cm⁻¹, so in PBE+U the crystal would distort, unless zero-point motion or heat holds it.", "Other imaginary ones lie at 30i cm⁻¹."]}}], "hybrid functionals": [{"method": "B3LYP", "program": "our DFT code", "structure_from": "B3LYP", "calculation": "the dielectric response", "qualified_as": {"refractive index": "of the electrons alone, at long wavelengths", "birefringence": "of the electrons alone, at long wavelengths; in size"}, "caution": "Some of these results are doubtful; see the notes after them.", "values": {"electronic permittivity": 2.52, "refractive index": 1.59, "birefringence": 0.00892}, "details": {"electronic permittivity": "a mean over directions, with 2.53 along a, 2.52 along b and 2.5 along c of the calculated Pnma cell", "refractive index": "a mean over directions, with 1.59 along a, 1.59 along b and 1.58 along c of the calculated Pnma cell"}, "vCPU_hours": 23, "longest_run": "Our DFT code, B3LYP DFPT Γ-point phonons with their ground state (28 atoms, 8 k-points): 62 min on 16 vCPUs (AMD EPYC)", "notes_on_the_results": {"notes": ["A vibration at Γ is imaginary, at 38i cm⁻¹, so in B3LYP the crystal would distort, unless zero-point motion or heat holds it.", "Other imaginary ones lie at 26i and 26i cm⁻¹."]}}, {"method": "HSE06", "program": "our DFT code", "structure_from": "HSE06", "calculation": "the dielectric response", "qualified_as": {"refractive index": "of the electrons alone, at long wavelengths", "birefringence": "of the electrons alone, at long wavelengths; in size"}, "caution": "Some of these results are doubtful; see the notes after them.", "values": {"electronic permittivity": 2.54, "refractive index": 1.59, "birefringence": 0.0163}, "details": {"electronic permittivity": "a mean over directions, with 2.56 along a, 2.56 along b and 2.51 along c of the calculated Pnma cell", "refractive index": "a mean over directions, with 1.6 along a, 1.6 along b and 1.58 along c of the calculated Pnma cell"}, "vCPU_hours": 24, "longest_run": "Our DFT code, HSE06 DFPT Γ-point phonons with their ground state (28 atoms, 12 k-points): 28 min on 32 vCPUs (AMD EPYC)", "notes_on_the_results": {"notes": ["A vibration at Γ is imaginary, at 28i cm⁻¹, so in HSE06 the crystal would distort, unless zero-point motion or heat holds it."]}}, {"method": "HSE06+D3", "program": "our DFT code", "structure_from": "HSE06+D3", "calculation": "the dielectric response", "qualified_as": {"refractive index": "of the electrons alone, at long wavelengths", "birefringence": "of the electrons alone, at long wavelengths; in size"}, "values": {"static permittivity": 6.94, "electronic permittivity": 2.65, "refractive index": 1.63, "birefringence": 0.0179}, "details": {"static permittivity": "a mean over directions, with 5.43 along a, 8.34 along b and 7.05 along c of the calculated Pnma cell", "electronic permittivity": "a mean over directions, with 2.68 along a, 2.66 along b and 2.62 along c of the calculated Pnma cell", "refractive index": "a mean over directions, with 1.64 along a, 1.63 along b and 1.62 along c of the calculated Pnma cell"}, "vCPU_hours": 19, "longest_run": "Our DFT code, HSE06+D3 DFPT Γ-point phonons with their ground state (28 atoms, 12 k-points): 21 min on 32 vCPUs (AMD EPYC)"}, {"method": "HSEsol", "program": "our DFT code", "structure_from": "HSEsol", "calculation": "the dielectric response", "qualified_as": {"refractive index": "of the electrons alone, at long wavelengths", "birefringence": "of the electrons alone, at long wavelengths; in size"}, "caution": "Some of these results are doubtful; see the notes after them.", "values": {"static permittivity": 7.93, "electronic permittivity": 2.64, "refractive index": 1.63, "birefringence": 0.019}, "details": {"static permittivity": "a mean over directions, with 5.8 along a, 9.58 along b and 8.42 along c of the calculated Pnma cell", "electronic permittivity": "a mean over directions, with 2.67 along a, 2.66 along b and 2.61 along c of the calculated Pnma cell", "refractive index": "a mean over directions, with 1.63 along a, 1.63 along b and 1.61 along c of the calculated Pnma cell"}, "vCPU_hours": 21, "longest_run": "Our DFT code, HSEsol DFPT Γ-point phonons with their ground state (28 atoms, 12 k-points): 22 min on 32 vCPUs (AMD EPYC)", "notes_on_the_results": {"notes": ["No mean frequency of the polar vibrations is given, since the lowest vibration came out imaginary.", "The lowest frequency is too near zero to tell whether the crystal would distort, since for such a vibration a real one under 27 cm⁻¹ can't be told from an imaginary one."]}}, {"method": "PBE0", "program": "our DFT code", "structure_from": "PBE0", "calculation": "the dielectric response", "qualified_as": {"refractive index": "of the electrons alone, at long wavelengths", "birefringence": "of the electrons alone, at long wavelengths; in size"}, "caution": "Some of these results are doubtful; see the notes after them.", "values": {"static permittivity": 8.76, "electronic permittivity": 2.54, "refractive index": 1.59, "birefringence": 0.0166}, "details": {"static permittivity": "a mean over directions, with 5.89 along a, 10.7 along b and 9.73 along c of the calculated Pnma cell", "electronic permittivity": "a mean over directions, with 2.56 along a, 2.56 along b and 2.51 along c of the calculated Pnma cell", "refractive index": "a mean over directions, with 1.6 along a, 1.6 along b and 1.58 along c of the calculated Pnma cell"}, "vCPU_hours": 27, "longest_run": "Our DFT code, PBE0 DFPT Γ-point phonons with their ground state (28 atoms, 12 k-points): 31 min on 32 vCPUs (AMD EPYC)", "notes_on_the_results": {"notes": ["No mean frequency of the polar vibrations is given, since the lowest vibration came out imaginary.", "The lowest frequency is too near zero to tell whether the crystal would distort, since for such a vibration a real one under 27 cm⁻¹ can't be told from an imaginary one."]}}, {"method": "r²SCAN0", "program": "our DFT code", "structure_from": "r²SCAN0", "calculation": "the dielectric response", "qualified_as": {"refractive index": "of the electrons alone, at long wavelengths", "birefringence": "of the electrons alone, at long wavelengths; in size"}, "values": {"static permittivity": 7.01, "electronic permittivity": 2.57, "refractive index": 1.6, "birefringence": 0.0176}, "details": {"static permittivity": "a mean over directions, with 5.44 along a, 8.31 along b and 7.29 along c of the calculated Pnma cell", "electronic permittivity": "a mean over directions, with 2.59 along a, 2.58 along b and 2.54 along c of the calculated Pnma cell", "refractive index": "a mean over directions, with 1.61 along a, 1.61 along b and 1.59 along c of the calculated Pnma cell"}, "vCPU_hours": 26, "longest_run": "Our DFT code, r²SCAN0 DFPT Γ-point phonons with their ground state (28 atoms, 12 k-points): 29 min on 32 vCPUs (AMD EPYC)"}, {"method": "r²SCANh", "program": "our DFT code", "structure_from": "r²SCANh", "calculation": "the dielectric response", "qualified_as": {"refractive index": "of the electrons alone, at long wavelengths", "birefringence": "of the electrons alone, at long wavelengths; in size"}, "values": {"static permittivity": 7.07, "electronic permittivity": 2.64, "refractive index": 1.62, "birefringence": 0.0183}, "details": {"static permittivity": "a mean over directions, with 5.49 along a, 8.4 along b and 7.33 along c of the calculated Pnma cell", "electronic permittivity": "a mean over directions, with 2.66 along a, 2.65 along b and 2.6 along c of the calculated Pnma cell", "refractive index": "a mean over directions, with 1.63 along a, 1.63 along b and 1.61 along c of the calculated Pnma cell"}, "vCPU_hours": 42, "longest_run": "Our DFT code, r²SCANh DFPT Γ-point phonons with their ground state (28 atoms, 12 k-points): 67 min on 32 vCPUs (AMD EPYC)"}]}, "notes_on_the_results": {"notes_on_several_methods": [{"methods": ["PBE", "PBE+U", "B3LYP", "HSE06"], "note": "The static permittivity is too unsure to count as a result."}]}}